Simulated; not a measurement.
{"series": "Ions by the loss of OMe from GeMeₙ(OMe), in the gas", "what_changes": "the number of Me ligands, n", "about": "These values are gathered from the members' own records, and the series may have further members that aren't given here. A pair of members is compared in the methods that have both. The methods disagree on it if two put it in opposite orders, each by more than any stated margin, and it's otherwise too close to tell if one is within that margin. Signs are counted likewise. A percentage is null where the mean size is within the margin. Agreement between methods doesn't show that they're right.", "quantities": [{"quantity": "the threshold at 0 K of dissociative attachment, with the electron on what is lost, in eV", "methods_and_checks": ["A threshold is the least energy that an electron has to bring for the parts at rest, with no barrier or resonance calculated, and a negative one means that the step gives out energy. Single points in PySCF, in a triple-zeta basis with diffuse functions (quadruple zeta for CCSD(T)), on ωB97X-D3(BJ) structures, with a shared spin–orbit shift and, unless the value is vertical, zero-point energy. A member may never have been made. Each ion has the lowest form that any start reached. Other isomers weren't searched for, and may lie lower. Thresholds of attachment aren't checked against measurements."], "members": [{"member": "e⁻ + Ge(OMe) → Ge + OCH3⁻", "note": "One determinant may give only part of the spin–orbit lowering of the free Ge, so thresholds that produce it may be too high.", "ωB97M-V": 2.16, "PBE0-D3(BJ)": 2.17, "r²SCAN-D4": 2.21, "B2GP-PLYP-D3(BJ)": 2.24, "CCSD(T)": 2.16}, {"member": "e⁻ + GeMe(OMe) → GeMe + OCH3⁻", "ωB97M-V": 2.35, "PBE0-D3(BJ)": 2.31, "r²SCAN-D4": 2.32, "B2GP-PLYP-D3(BJ)": 2.42, "CCSD(T)": 2.4}, {"member": "e⁻ + GeMe2(OMe) → GeMe2 + OCH3⁻", "note": "GeMe2 keeps 1 imaginary mode, of up to 65i cm⁻¹, which pushing the atoms that way didn't remove.", "ωB97M-V": 1.1, "PBE0-D3(BJ)": 1.23, "r²SCAN-D4": 1.3, "B2GP-PLYP-D3(BJ)": 1.23, "CCSD(T)": 1.19}, {"member": "e⁻ + GeMe3(OMe) → GeMe3 + OCH3⁻", "ωB97M-V": 2.51, "PBE0-D3(BJ)": 2.42, "r²SCAN-D4": 2.36, "B2GP-PLYP-D3(BJ)": 2.55, "CCSD(T)": 2.6}], "agreement": {"margin": 0.05, "all methods": {"on_each_member's_sign": {"agree": 4, "disagree": 0}, "on_each_pair's_order": {"agree": 5, "disagree": 0, "too_close_to_tell": 1}}, "PBE0-D3(BJ) against ωB97M-V": {"on_each_member's_sign": {"agree": 4, "disagree": 0}, "on_each_pair's_order": {"agree": 6, "disagree": 0}, "mean_difference": 0.0025, "mean_absolute_difference_as_percent_of_the_mean_size": 3.3, "mean_absolute_difference_in_changes_between_members_as_percent_of_their_mean_size": 16.1}, "r²SCAN-D4 against ωB97M-V": {"on_each_member's_sign": {"agree": 4, "disagree": 0}, "on_each_pair's_order": {"agree": 5, "disagree": 0, "too_close_to_tell": 1}, "mean_difference": 0.0175, "mean_absolute_difference_as_percent_of_the_mean_size": 5.3, "mean_absolute_difference_in_changes_between_members_as_percent_of_their_mean_size": 25.6}, "B2GP-PLYP-D3(BJ) against ωB97M-V": {"on_each_member's_sign": {"agree": 4, "disagree": 0}, "on_each_pair's_order": {"agree": 6, "disagree": 0}, "mean_difference": 0.08, "mean_absolute_difference_as_percent_of_the_mean_size": 3.9, "mean_absolute_difference_in_changes_between_members_as_percent_of_their_mean_size": 6.3}, "CCSD(T) against ωB97M-V": {"on_each_member's_sign": {"agree": 4, "disagree": 0}, "on_each_pair's_order": {"agree": 6, "disagree": 0}, "mean_difference": 0.0575, "mean_absolute_difference_as_percent_of_the_mean_size": 2.8, "mean_absolute_difference_in_changes_between_members_as_percent_of_their_mean_size": 7.0}}}, {"quantity": "the threshold at 0 K of dissociative ionisation, in eV", "methods_and_checks": ["A threshold is the least energy that an electron has to bring for the parts at rest, with no barrier or resonance calculated, and a negative one means that the step gives out energy. Single points in PySCF, in a triple-zeta basis with diffuse functions (quadruple zeta for CCSD(T)), on ωB97X-D3(BJ) structures, with a shared spin–orbit shift and, unless the value is vertical, zero-point energy. A member may never have been made. Each ion has the lowest form that any start reached. Other isomers weren't searched for, and may lie lower. The check that follows covers only the members that are marked as within it. On 16 measured thresholds of dissociative ionisation (of halomethanes, three hydrides and three carbonyls), ωB97M-V is off by a mean of 0.25 eV (2.1%), which passes the limit of 3% that was set beforehand, as do its trends."], "members": [{"member": "e⁻ + Ge(OMe) → Ge⁺ + OCH3 + 2 e⁻", "ωB97M-V": 11.28, "PBE0-D3(BJ)": 11.37, "r²SCAN-D4": 11.55, "B2GP-PLYP-D3(BJ)": 11.46, "CCSD(T)": 11.5}, {"member": "e⁻ + GeMe(OMe) → GeMe⁺ + OCH3 + 2 e⁻", "ωB97M-V": 10.71, "PBE0-D3(BJ)": 10.7, "r²SCAN-D4": 10.83, "B2GP-PLYP-D3(BJ)": 10.87, "CCSD(T)": 10.95}, {"member": "e⁻ + GeMe2(OMe) → GeMe2⁺ + OCH3 + 2 e⁻", "ωB97M-V": 10.4, "PBE0-D3(BJ)": 10.34, "r²SCAN-D4": 10.41, "B2GP-PLYP-D3(BJ)": 10.54, "CCSD(T)": 10.69}, {"member": "e⁻ + GeMe3(OMe) → GeMe3⁺ + OCH3 + 2 e⁻", "ωB97M-V": 10.2, "PBE0-D3(BJ)": 10.06, "r²SCAN-D4": 10.11, "B2GP-PLYP-D3(BJ)": 10.31, "CCSD(T)": 10.46}], "agreement": {"margin": 0.05, "all methods": {"on_each_member's_sign": {"agree": 4, "disagree": 0}, "on_each_pair's_order": {"agree": 6, "disagree": 0}}, "PBE0-D3(BJ) against ωB97M-V": {"on_each_member's_sign": {"agree": 4, "disagree": 0}, "on_each_pair's_order": {"agree": 6, "disagree": 0}, "mean_difference": -0.03, "mean_absolute_difference_as_percent_of_the_mean_size": 0.7, "mean_absolute_difference_in_changes_between_members_as_percent_of_their_mean_size": 20.8}, "r²SCAN-D4 against ωB97M-V": {"on_each_member's_sign": {"agree": 4, "disagree": 0}, "on_each_pair's_order": {"agree": 6, "disagree": 0}, "mean_difference": 0.0775, "mean_absolute_difference_as_percent_of_the_mean_size": 1.2, "mean_absolute_difference_in_changes_between_members_as_percent_of_their_mean_size": 33.5}, "B2GP-PLYP-D3(BJ) against ωB97M-V": {"on_each_member's_sign": {"agree": 4, "disagree": 0}, "on_each_pair's_order": {"agree": 6, "disagree": 0}, "mean_difference": 0.147, "mean_absolute_difference_as_percent_of_the_mean_size": 1.4, "mean_absolute_difference_in_changes_between_members_as_percent_of_their_mean_size": 6.5}, "CCSD(T) against ωB97M-V": {"on_each_member's_sign": {"agree": 4, "disagree": 0}, "on_each_pair's_order": {"agree": 6, "disagree": 0}, "mean_difference": 0.252, "mean_absolute_difference_as_percent_of_the_mean_size": 2.4, "mean_absolute_difference_in_changes_between_members_as_percent_of_their_mean_size": 6.5}}}, {"quantity": "the threshold at 0 K of dissociative attachment, with the electron on what remains, in eV", "methods_and_checks": ["A threshold is the least energy that an electron has to bring for the parts at rest, with no barrier or resonance calculated, and a negative one means that the step gives out energy. Single points in PySCF, in a triple-zeta basis with diffuse functions (quadruple zeta for CCSD(T)), on ωB97X-D3(BJ) structures, with a shared spin–orbit shift and, unless the value is vertical, zero-point energy. A member may never have been made. Each ion has the lowest form that any start reached. Other isomers weren't searched for, and may lie lower. Thresholds of attachment aren't checked against measurements."], "members": [{"member": "e⁻ + Ge(OMe) → Ge⁻ + OCH3", "ωB97M-V": 2.46, "PBE0-D3(BJ)": 2.23, "r²SCAN-D4": 2.16, "B2GP-PLYP-D3(BJ)": 2.58, "CCSD(T)": 2.43}, {"member": "e⁻ + GeMe(OMe) → GeMe⁻ + OCH3", "ωB97M-V": 3.1, "PBE0-D3(BJ)": 2.83, "r²SCAN-D4": 2.74, "B2GP-PLYP-D3(BJ)": 3.17, "CCSD(T)": 3.12}, {"member": "e⁻ + GeMe2(OMe) → GeMe2⁻ + OCH3", "ωB97M-V": 2.1, "PBE0-D3(BJ)": 2.03, "r²SCAN-D4": 2.0, "B2GP-PLYP-D3(BJ)": 2.23, "CCSD(T)": 2.19}, {"member": "e⁻ + GeMe3(OMe) → GeMe3⁻ + OCH3", "ωB97M-V": 2.75, "PBE0-D3(BJ)": 2.69, "r²SCAN-D4": 2.62, "B2GP-PLYP-D3(BJ)": 2.89, "CCSD(T)": 2.88}], "agreement": {"margin": 0.05, "all methods": {"on_each_member's_sign": {"agree": 4, "disagree": 0}, "on_each_pair's_order": {"agree": 6, "disagree": 0}}, "PBE0-D3(BJ) against ωB97M-V": {"on_each_member's_sign": {"agree": 4, "disagree": 0}, "on_each_pair's_order": {"agree": 6, "disagree": 0}, "mean_difference": -0.158, "mean_absolute_difference_as_percent_of_the_mean_size": 6.1, "mean_absolute_difference_in_changes_between_members_as_percent_of_their_mean_size": 24.0}, "r²SCAN-D4 against ωB97M-V": {"on_each_member's_sign": {"agree": 4, "disagree": 0}, "on_each_pair's_order": {"agree": 6, "disagree": 0}, "mean_difference": -0.222, "mean_absolute_difference_as_percent_of_the_mean_size": 8.5, "mean_absolute_difference_in_changes_between_members_as_percent_of_their_mean_size": 28.9}, "B2GP-PLYP-D3(BJ) against ωB97M-V": {"on_each_member's_sign": {"agree": 4, "disagree": 0}, "on_each_pair's_order": {"agree": 6, "disagree": 0}, "mean_difference": 0.115, "mean_absolute_difference_as_percent_of_the_mean_size": 4.4, "mean_absolute_difference_in_changes_between_members_as_percent_of_their_mean_size": 6.7}, "CCSD(T) against ωB97M-V": {"on_each_member's_sign": {"agree": 4, "disagree": 0}, "on_each_pair's_order": {"agree": 6, "disagree": 0}, "mean_difference": 0.0525, "mean_absolute_difference_as_percent_of_the_mean_size": 2.6, "mean_absolute_difference_in_changes_between_members_as_percent_of_their_mean_size": 16.7}}}]}